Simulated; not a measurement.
{"formula": "Ta3Mn8In", "space_group": "P3m1", "property": "relaxed structure and formation energy", "method": {"name": "r²SCAN", "program": "dft", "known_error": "On magnetic metals in our tests, it missed measured formation enthalpies by 0.08 eV per atom and volumes by 2% on average. Its competing phases and elements may have used any of our builds. Put on one zero, their energies agreed within 0.13 meV per atom in nine of ten, but about one magnetic run in fifty ended in another state."}, "notes": ["A learned potential took the relaxation's first steps, and DFT finished it. No distortion of lower symmetry was looked for, except any that an order of spins or orbitals brings, so the crystal may be unstable against one.", "The values with spin–orbit coupling rest on a further run, with no atom moved and the spins started along c. All the others leave it out.", "The hull is built from a list of measured and predicted phases of these elements, in the same method. Most of those were relaxed by a learned potential and then loosely by DFT, which in a few left the potential's cell as it was.", "In our tests the cohesive energies of 22 transition metals missed by 0.4 eV per atom on average, and a compound carries its elements' errors in proportion.", "The states at the Fermi level are averaged over about 0.1 eV.", "A label such as Ta1 counts that element's sites, in the structure's order.", "Our list of phases has no other structure of this formula, so none was compared.", "r²SCAN can give a metal moments that are too large, or that the real one lacks, and can choose the wrong order.", "r²SCAN's large moments on Mn made several metals' volumes over 5% too large in our tests."], "caution": "Some of these results are doubtful; see the notes after them.", "structure": {"cell": {"a": 4.964, "c": 8.062}, "sites": [["Ta", "1a", 0, 0, 0], ["Ta", "1a", 0, 0, 0.358], ["Ta", "1b", "1/3", "2/3", 0.4925], ["Mn", "1c", "2/3", "1/3", 0.4165], ["Mn", "1c", "2/3", "1/3", 0.9221], ["Mn", "3d", 0.4954, 0.5046, 0.1754], ["Mn", "3d", 0.8378, 0.1622, 0.6667], ["In", "1b", "1/3", "2/3", 0.8607]], "relaxed_in": "r²SCAN", "before_relaxation": {"source": "a guess, made by putting other elements into another crystal's structure, and relaxing or resizing it with learned potentials", "space_group": "P3m1", "cell": {"a": 4.939, "c": 8.076}, "sites": [["Ta", "1a", 0, 0, 0], ["Ta", "1a", 0, 0, 0.3596], ["Ta", "1b", "1/3", "2/3", 0.4858], ["Mn", "1c", "2/3", "1/3", 0.4253], ["Mn", "1c", "2/3", "1/3", 0.9268], ["Mn", "3d", 0.4984, 0.5016, 0.1852], ["Mn", "3d", 0.8374, 0.1626, 0.6719], ["In", "1b", "1/3", "2/3", 0.8675]]}}, "values": {"formation_energy_eV_per_atom": -0.039, "energy_above_hull_meV_per_atom": 37, "cohesive_energy_eV_per_atom": 4.38, "band_gap_eV": 0.0, "states_at_fermi_level_per_eV_per_atom": 0.67, "unenhanced_sommerfeld_coefficient_mJ_per_K2_per_mol_of_atoms": 1.57, "density_g_per_cm3": 10.59, "volume_Å3_per_atom": 14.34, "magnetic_order": "antiferromagnetic", "kind_of_order_is_decided_in_this_method": true, "net_moment_μB_per_formula_unit": 0.0, "formation_energy_with_spin_orbit_eV_per_atom": -0.043, "band_gap_with_spin_orbit_eV": 0.0, "states_at_fermi_level_with_spin_orbit_per_eV_per_atom": 0.67, "dimensions_of_bonding": 3, "is_polar": true, "nearest_neighbours_Å": {"Mn–Mn": 2.41, "Ta–Mn": 2.85, "Mn–In": 2.9}, "neighbours": {"Ta1": "12 Mn (6 at 2.86, 3 at 2.93 and 3 at 3.03 Å), 1 Ta at 2.89 Å and 3 In at 3.08 Å", "Ta2": "12 Mn (3 at 2.85, 6 at 2.89 and 3 at 2.90 Å) and 4 Ta (1 at 2.89 and 3 at 3.06 Å)", "Ta3": "12 Mn (6 at 2.85, 3 at 2.91 and 3 at 2.93 Å), 1 In at 2.97 Å and 3 Ta at 3.06 Å", "Mn1": "6 Mn (3 at 2.44 and 3 at 2.50 Å) and 6 Ta (3 at 2.90 and 3 at 2.93 Å) [icosahedron]", "Mn2": "6 Mn (3 at 2.52 and 3 at 2.53 Å), 3 In at 2.91 Å and 3 Ta at 2.93 Å [icosahedron]", "Mn3": "6 Mn at 2.41 to 2.55 Å, 5 Ta (2 at 2.86, 2 at 2.89 and 1 at 2.91 Å) and 1 In at 2.90 Å [icosahedron]", "Mn4": "6 Mn at 2.42 to 2.55 Å, 4 Ta (3 at 2.85 and 1 at 3.03 Å) and 2 In at 2.93 Å [icosahedron]", "In": "12 Mn (3 at 2.90, 3 at 2.91 and 6 at 2.93 Å) and 4 Ta (1 at 2.97 and 3 at 3.08 Å)"}, "lowest_mixture_of_other_formulas": [{"formula": "TaMn", "space_group": "Pm-3m", "share_of_atoms": 0.5, "formation_energy_eV_per_atom": -0.131, "structure_is_by_analogy": true}, {"formula": "Mn3In", "space_group": "P6_3/mmc", "share_of_atoms": 0.333, "formation_energy_eV_per_atom": -0.032, "structure_is_by_analogy": true}, {"formula": "Mn", "share_of_atoms": 0.167}], "energy_above_that_mixture_meV_per_atom": 37}, "notes_on_the_results": {"notes": ["The formation energy is relative to bcc Ta, antiferromagnetic δ-Mn (lower in r²SCAN than its usual form) and tetragonal In.", "The relaxed crystal is itself among the listed phases, one built by analogy with a form of Ta₃Mn₈Al.", "A non-collinear magnetic order, of which none was calculated, is likely to be lower.", "In its magnetic order, a distortion strains the crystal by up to 1.0% and shifts atoms by up to 0.06 Å, which is averaged out in the structure that is given."]}, "run_times": {"relaxation_and_ground_state": ["The learned potential PET-OMat, first guess at the structure, which DFT may not use (12 atoms): 13 s on 4 vCPUs (Intel Xeon).", "r²SCAN single point (12 atoms, 75 k-points, spin-polarised): 6.2 min on 4 vCPUs (Intel Xeon).", "r²SCAN single point, 2 runs (12 atoms, 288 k-points, spin-polarised, light settings): 48 s to 1.8 min each on 16 vCPUs.", "r²SCAN relaxation, 11 runs (spin-polarised): from 16 s (12 atoms, 288 k-points, 7 steps) to 1.7 min (12 atoms, 288 k-points, 10 steps) on 16 vCPUs, summing to 10 min.", "r²SCAN single point, 16 runs (12 atoms, 288 k-points, spin-polarised, light settings): 38 s to 2.4 min each on 4 vCPUs (Intel Xeon), summing to 15 min.", "r²SCAN single point, 62 runs (spin-polarised): from 7 s to 95 s (both of those: 12 atoms, 288 k-points, light settings) on 16 vCPUs, summing to 30 min.", "r²SCAN single point, with its SCF unconverged (12 atoms, 288 k-points, spin-polarised, light settings): 12 min on 4 vCPUs (Intel Xeon).", "r²SCAN single point with band energies (24 atoms, 240 k-points, bands at 204 k-points, spin-polarised): 1.9 min on 16 vCPUs (AMD EPYC).", "r²SCAN single point with density of states (24 atoms, 72 k-points, 576-point k-mesh for the density of states, spin-polarised): 1.9 min on 16 vCPUs (Intel Xeon).", "r²SCAN+SOC single point with density of states (24 atoms, 72 k-points, 576-point k-mesh for the density of states): 7.0 min on 16 vCPUs (Intel Xeon).", "Together these used 17 vCPU-hours."]}}